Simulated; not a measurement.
{"property": "binding of a point defect to a dislocation", "host": "Si", "host_structure": "diamond-cubic", "dislocation": "30° Shockley partial", "burgers_vector": "1/6⟨112⟩, 2.22 Å long", "line": "⟨110⟩", "glide_plane": "{111}", "form": "glide set, with its core atoms paired along the line", "defect": "S in place of Si", "series": ["Substitutes for Si, and its vacancy, at the 30° Shockley partial in Si, by defect", "S in place of Si at the dislocations of Si, by dislocation", "Substitutional S at the 30° Shockley partial in diamond-cubic elements, by host"], "definition": "The defect's energy in the perfect crystal less that at its best place found at the core, each over the same cell without it, so that a positive value means attraction. The defect is defined by the atoms added and removed, and may take any shape. The main value has the Fermi level at the middle of each method's own gap, and on each side the charge that HSE06 makes stable there, among those found. The cores' own bands keep their filling.", "cell": "A periodic cell of 576 atoms, 15.4 Å long along the line, has two straight dislocations of opposite sign, joined by a ribbon of intrinsic stacking fault. Each lies 18 Å from the nearest other, and the cell was strained to cancel its mean stress, except along the line. One dislocation takes the defect.", "method": "Plane-wave PAW DFT in our DFT code, at 0 K, with no vibrations or spin–orbit coupling. Every run has a cutoff of 330 eV (the middle of its fade, and below the program's default for many elements) and Gaussian smearing of 0.01 eV. r²SCAN relaxed the structures, at its own lattice. The values in HSE06 and a dielectric-dependent r²SCAN hybrid (8.5% exact exchange, which is 1/ε∞ in r²SCAN) are single points on those. Each supercell's energy follows our DFT code's search for lower electronic states, magnetic ones included. The reference is a perfect supercell of 576 atoms with the same length along the line. Forces are under 0.02 eV/Å, at the k-point (¼, ¼, ¼). Charged cells have Kumagai and Oba's correction, with r²SCAN's static permittivity (a mean of 11.7), and the two cells are aligned by the potential at the atoms farthest from the cores. A charge counts only where our own test finds its carriers bound to the defect, and not spread through the cell or along a core. A carrier that only a hybrid's own relaxation would trap is missed.", "search": "At the core the learned potential PET-MAD made 79 relaxations, from unlike sites and from random leaps. At each charge of the main search another learned potential relaxed 59 starts. DFT relaxed 18 structures: the lowest of those and some sites picked for their strain or bonding, and at other charges its own lowest, and some for their likeness to the crystal's best. The perfect crystal was searched likewise, with 7 in DFT.", "known_errors": "This kind of calculation missed its small check against measurements. In Si, r²SCAN binds neutral O 44% and neutral B 90% more strongly than measured, and neutral Au 53% more weakly, though measurements average over sites. A weaker check of sites, mostly against images of nitride alloys, passed with 9 of 10: in eight cases in GaN, AlN and diamond (four from one experiment) r²SCAN puts the solute on the observed side of the core, as its size alone would, and in GaN it picks the dislocation that gathers more Al, but not the one that gathers more Mg. Binding energies in other hosts, and the charge levels, are unchecked. In 15 repeats, a cell with 1.8 times the atoms changed r²SCAN's binding by 0.025 eV (3%) on average, and by up to 0.08 eV (20%) for a charged dopant in GaAs. In 5, a longer line changed it by 0.016 eV (1%) on average. In 29 random cases, two searches from different seeds, one twice as wide and neither with exchanges of atoms, gave main values within 0.05 eV in 25. For a vacancy and an interstitial in SiC they differed by 0.6 and 0.7 eV (19 and 66%). In 6 cases the energy at some charge differed by over 0.1 eV, so the other charges and the levels are less sure. On 67 bindings in 14 semiconductors, r²SCAN in VASP differed by 0.024 eV (2%) on average, and at most by 0.18 eV (43%), for Cu in InP. That leaves out five in which VASP ended in another spin state, and those in which it gave no value. In 58 tests of r²SCAN, PBEsol and RPBE on small cells, these settings gave forces within 0.5% of those at 600 eV with the default cores.", "charge": {"at_the_core": 0, "in_the_perfect_crystal": 1}, "binding_energy_eV": {"r²SCAN": 1.08, "HSE06": 1.07, "dielectric-dependent r²SCAN hybrid": 1.12}, "agreement": "All find attraction. They span 0.05 eV, or 5% of their mean size.", "by_charge": {"+2": {"r²SCAN at the core": "3 Si at 2.27–2.31 Å, 0.0 μB, but not stable while the clean core is neutral, so the core itself may hold these carriers", "r²SCAN in the perfect crystal": "4 Si at 2.43 Å, 0.0 μB"}, "+1": {"r²SCAN at the core": "3 Si at 2.26–2.29 Å, 1.0 μB", "r²SCAN in the perfect crystal": "4 Si at 2.44–2.47 Å, 1.0 μB", "binding_eV": {"r²SCAN": 0.93, "HSE06": 0.95}}, "0": {"r²SCAN at the core": "3 Si at 2.22–2.48 Å, 0.0 μB", "r²SCAN in the perfect crystal": "4 Si at 2.46–2.48 Å, 0.0 μB", "binding_eV": {"r²SCAN": 1.28, "HSE06": 1.42}}, "−2": {"r²SCAN at the core": "not calculated", "r²SCAN in the perfect crystal": "leaves electrons in a band"}}, "charge_levels": {"about": "Transitions between the charges that count, in eV above the perfect crystal's valence edge, so with no shallow, hydrogen-like ones. HSE06 has only the charges that r²SCAN makes stable, or nearly so, in or near its gap, at the core or in the crystal. The core's are given only within the window in which the clean core stays neutral, as judged by the clean array's bands and by opening a bond to trap two carriers.", "r²SCAN": {"crystal's_gap": 0.77, "in_the_perfect_crystal": {"+2/+1": 0.23, "+1/0": 0.58}, "window": [0.14, 0.73], "at_the_core": {"+1/0": 0.23}, "binding_eV_with_the_Fermi_level_at_the_window's_ends": [0.84, 1.28]}, "HSE06": {"crystal's_gap": 1.15, "in_the_perfect_crystal": {"+2/+1": 0.55, "+1/0": 0.92}, "window": [0.16, 1.11], "at_the_core": {"+1/0": 0.45}, "binding_eV_with_the_Fermi_level_at_the_window's_ends": [0.55, 1.42]}}, "by_place": {"about": "r²SCAN's binding at each unlike place that it relaxed, with the charge 0 there and in the perfect crystal.", "columns": ["x from the core's middle (Å)", "y", "the clean site's volume (% over the crystal's)", "nearest atoms", "binding (eV)"], "rows": [[-0.1, 0.9, 1.1, "3 Si at 2.22–2.48 Å", 1.28], [1.5, -0.4, 8.2, "2 Si at 2.19–2.22 Å", 1.24], [0.1, 0.8, 1.9, "3 Si at 2.26–2.28 Å", 1.09], [-1.4, -0.4, 8.3, "2 Si at 2.19–2.21 Å", 1.01], [-1.2, 3.9, -5.0, "4 Si at 2.28–2.77 Å", 0.33], [3.4, 3.0, 0.7, "4 Si at 2.30–2.65 Å", 0.21], [-9.5, -8.8, 0.1, "4 Si at 2.43–2.55 Å", 0.02, "between the dislocations"]]}, "structures_in_r²SCAN": {"about": "Of the main states. Atoms are given in Å from the guest, with z along the line, and at the core y normal to {111}. The crystal's nearest neighbours are 2.36 Å apart. A Löwdin charge depends on its basis, and suits only a comparison of the two places.", "clean_core": {"period_ang": 7.7, "in_7.70_ang_of_line": {"rings_of_3_4_5_or_7_atoms": {"5": 3}, "atoms_without_their_four_usual_neighbours": {}}, "shortest_and_longest_bonds_ang": {"Si–Si": [2.31, 2.46]}, "least_and_greatest_bond_angle_deg": [90, 126]}, "at_the_core": {"ang_from_the_core's_middle": 0.9, "side": "the extra half-plane's (compressed)", "clean_site's_Voronoi_volume_percent_over_the_crystal's": 1.1, "clean_site's_neighbours": {"Si": 4}, "electron's_potential_energy_at_the_clean_site_over_the_far_atoms'_eV": 0.02, "nearest_atoms": "3 Si at 2.22–2.48 Å", "ang_off_its_site": 1.3, "host_atoms_that_moved_over_0.3_bonds": 0, "Lowdin_charge_e": -0.17, "moment_added_to_the_cell_muB": 0.0, "atoms": ["S 0.00 0.00 0.00", "Si -1.98 -0.98 -0.15", "Si 0.06 2.19 -0.48", "Si 1.85 -0.88 -1.39", "Si 3.04 -0.24 0.80", "Si -1.00 2.96 1.47", "Si -3.08 -0.24 1.76", "Si 2.02 -1.00 2.85", "Si 0.40 -0.18 -3.63", "Si -1.64 -3.33 0.15", "Si -3.03 -0.24 -2.14", "Si 2.31 2.86 -0.76", "Si 0.10 -0.05 3.93", "Si -0.98 2.92 -2.44", "Si 1.75 -3.29 -1.43", "Si 0.11 2.22 3.38", "Si 3.36 2.09 1.15", "Si -3.17 2.11 1.60"]}, "in_the_perfect_crystal": {"nearest_atoms": "4 Si at 2.44–2.47 Å", "ang_off_its_site": 0.01, "host_atoms_that_moved_over_0.3_bonds": 0, "Lowdin_charge_e": -0.08, "moment_added_to_the_cell_muB": 1.0, "guest's_Hirshfeld_moment_muB": 0.06, "charge_correction_eV": 0.07, "atoms": ["S 0.00 0.00 0.00", "Si 0.00 2.44 0.00", "Si -2.31 -0.82 0.00", "Si 1.16 -0.82 -2.01", "Si 1.16 -0.82 2.01", "Si -1.12 3.13 -1.94", "Si 2.25 3.13 0.00", "Si -1.12 3.13 1.95", "Si -2.20 -3.16 0.00", "Si -3.33 0.01 -1.94", "Si -3.33 0.01 1.95", "Si 1.11 -3.16 -1.91", "Si 3.35 0.01 -1.91", "Si -0.02 0.01 -3.86", "Si 1.11 -3.16 1.91", "Si -0.01 0.01 3.86", "Si 3.35 0.01 1.91"]}}, "run_times": ["r²SCAN relaxation of the host alone in the dipole's cell, with a search for lower electronic states, in our DFT code (576 atoms): 293 s on 32 vCPUs (AMD EPYC).", "a search of a defect's sites and shapes, with the learned potential PET-MAD, 2 runs (576 atoms): 152 to 286 s each on 16 vCPUs (AMD EPYC).", "r²SCAN relaxation of the defect in the dipole's cell, with a search for lower electronic states, in our DFT code, 18 runs (576 atoms): 26 to 87 s each on one H100.", "relaxations with a learned potential, and not DFT, 8 runs (576 atoms): 3 to 15 s each on one shared H100.", "r²SCAN relaxation of the host after the guest has left, in the dipole's cell, with a search for lower electronic states, in our DFT code, 3 runs (576 atoms): 26 to 42 s each on one H100.", "HSE06 single point of the defect in the dipole's cell, with a search for lower electronic states, in our DFT code, 3 runs (576 atoms): 47 to 57 s each on one H100.", "HSE06 single point of the host alone in the dipole's cell, with a search for lower electronic states, in our DFT code (576 atoms): 46 s on one H100.", "r²SCAN relaxation of carriers that the clean core traps, in the dipole's cell, with a search for lower electronic states, in our DFT code, 2 runs (576 atoms): 335 to 360 s each on 32 vCPUs (AMD EPYC).", "dielectric-dependent r²SCAN hybrid single point of the defect in the dipole's cell, with a search for lower electronic states, in our DFT code (576 atoms): 61 s on one H100.", "dielectric-dependent r²SCAN hybrid single point of the host alone in the dipole's cell, with a search for lower electronic states, in our DFT code (576 atoms): 57 s on one H200.", "r²SCAN relaxation of the host alone in the perfect supercell, with a search for lower electronic states, in our DFT code (576 atoms): 321 s on 32 vCPUs (AMD EPYC).", "r²SCAN relaxation of the defect in the perfect supercell, with a search for lower electronic states, in our DFT code, 7 runs (576 atoms): 27 to 70 s each on one H100.", "HSE06 single point of the defect in the perfect supercell, with a search for lower electronic states, in our DFT code, 3 runs (576 atoms): 45 to 50 s each on one H100.", "HSE06 single point of the host alone in the perfect supercell, with a search for lower electronic states, in our DFT code (576 atoms): 47 s on one H100.", "dielectric-dependent r²SCAN hybrid single point of the defect in the perfect supercell, with a search for lower electronic states, in our DFT code (576 atoms): 61 s on one H100.", "dielectric-dependent r²SCAN hybrid single point of the host alone in the perfect supercell, with a search for lower electronic states, in our DFT code (576 atoms): 56 s on one H200."]}